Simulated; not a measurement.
{"formula": "C4H7CdIN2OS2", "space_group": "P2_1/c", "property": "spin–orbit splittings at the band edges", "method": {"name": "r²SCAN with spin–orbit coupling", "program": "dft", "known_error": "In our tests on 11 semiconductors with no atom heavier than tellurium, r²SCAN's split-off energies were typically 5% under the measured ones (in Carrier and Wei, arXiv:cond-mat/0403409), while its gaps are usually too narrow, and its spin splittings have had only one test against measurement (Sakano et al., arXiv:1205.3005)."}, "notes": ["The bands, and so the gap, were made self-consistent with spin–orbit coupling, with no atom moved.", "The crystal has an inversion, which with time reversal keeps every level twofold, so no band's spins are split.", "Coordinates of k are in the reciprocal axes of the conventional cell.", "The remaining notes are on the crystal's structure and ground state.", "The gap in r²SCAN+rVV10 is typically 20 to 30% too narrow, by our tests.", "With spin–orbit coupling a gap in r²SCAN+rVV10 is usually too narrow, so it needn't be nearer the real one than the gap without."], "caution": "The crystal's structure or ground state is in some doubt; see the notes after the results.", "values": {"r²SCAN_gap_without_the_coupling_eV": 3.71, "r²SCAN_gap_with_the_coupling_eV": 3.61, "valence_top_at": "Γ", "conduction_bottom_at": "near k = (0.48, 0.02, 0.02)", "valence_spin_splitting_meV": 0, "valence_spin_splitting_coefficient_α_eV_Å": 0, "conduction_spin_splitting_meV": 0, "conduction_spin_splitting_coefficient_α_eV_Å": 0}, "structure": {"cell": {"a": 4.149, "b": 19.892, "c": 12.145, "beta": 97.46}, "sites": [["Cd", "4e", 0.2418, 0.1217, 0.3648], ["C", "4e", 0.0649, 0.6132, 0.5849], ["C", "4e", 0.1967, 0.1994, 0.8202], ["C", "4e", 0.2183, 0.5466, 0.6178], ["C", "4e", 0.2222, 0.5446, 0.9203], ["O", "4e", 0.0873, 0.1372, 0.821], ["N", "4e", 0.2102, 0.0111, 0.3898], ["N", "4e", 0.3322, 0.2132, 0.7303], ["H", "4e", 0.0392, 0.5106, 0.6401], ["H", "4e", 0.1244, 0.1094, 0.9864], ["H", "4e", 0.3347, 0.1778, 0.6705], ["H", "4e", 0.241, 0.6508, 0.5656], ["H", "4e", 0.3257, 0.5264, 0.5473], ["H", "4e", 0.4299, 0.2409, 0.2189], ["H", "4e", 0.4097, 0.5516, 0.6878], ["S", "4e", 0.1672, 0.2463, 0.4262], ["S", "4e", 0.2372, 0.6231, 0.9617], ["I", "4e", 0.3327, 0.6227, 0.3062]], "relaxed_in": "r²SCAN+rVV10", "starting_structure": "a measured one from the Crystallography Open Database"}, "ground_state": {"method": "r²SCAN+rVV10", "program": "dft", "energy_above_hull_meV_per_atom": 207, "magnetic_order": "none"}, "notes_on_the_results": {"notes": ["Without the coupling, neither edge is a threefold level that lies clear of the other bands, so no split-off energy is given.", "The remaining notes are on the crystal's structure and ground state.", "The crystal's relaxation moved far from the starting structure.", "Its volume ends 5% smaller than in the measured structure from which it began. The calculation leaves out thermal and zero-point expansion.", "The ground state's band edges weren't searched for again with spin–orbit coupling, so its gap with that may be too wide."]}, "run_times": {"this_property": ["r²SCAN single point, 2 runs (72 atoms): 10 s (10 k-points) and 27 s (42 k-points) on 16 vCPUs (AMD EPYC).", "r²SCAN single point with band energies, 2 runs (72 atoms, 10 k-points): 23 s (bands at 27 k-points) and 29 s (bands at 43 k-points) on 16 vCPUs (AMD EPYC).", "r²SCAN+SOC single point with band energies (72 atoms, 10 k-points, with a search for the band edges over many further k-points): 64 s on 16 vCPUs (AMD EPYC).", "Together these used 41 vCPU-minutes."]}}